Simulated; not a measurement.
{"formula": "LaPaS3", "space_group": "Pnma", "property": "electric field gradients and quadrupole couplings", "method": {"name": "r²SCAN", "program": "dft", "known_error": "In our tests on 74 crystals, none a known magnet or with a U, 83 quadrupole couplings lay typically 10% from the measured ones, but small ones can be far off, and in four salts with nearly degenerate d orbitals Fe's Mössbauer splittings were mostly 1.6 to 3 times too large."}, "notes": ["The gradients are for atoms at rest. Vzz is the tensor's principal value of largest size. A coupling is the size of eQVzz/h, for the isotope's tabulated quadrupole moment Q (Stone, IAEA, INDC(NDS)-0833, 2021). A site's number counts its element's sites in the structure's order.", "Spin–orbit coupling is left out, which can move the gradients at and beside Pa. In our tests it moved some heavy elements' by next to nothing, and Bi's in Bi₂Se₃ by over half.", "The gradients are those of the magnetic state, whose order, uneven filling of the orbitals or slight distortion can give a site a gradient or an asymmetry that the structure's symmetry forbids. Where it makes a site's atoms differ, the largest is given. An NQR line leaves out the hyperfine field of that order, which would split it.", "The remaining notes are on the crystal's structure and ground state.", "Few compounds of Pa have been made, so a missing competing phase is likelier than usual.", "A partly filled 5f shell has several states in r²SCAN, and a calculation can end in one that is up to 0.1 eV per atom above the lowest, with another gap and another ranking of the magnetic orders.", "r²SCAN puts the filled 5f levels of protactinium too high and the empty ones too low, which can close a gap.", "r²SCAN can give a metal moments that are too large, or that the real one lacks, and can choose the wrong order."], "caution": "Some of these results are doubtful; see the notes after them.", "structure": {"cell": {"a": 7.54, "b": 4.049, "c": 15.644}, "sites": [["La", "4c", 0.1106, 0.25, 0.2024], ["Pa", "4c", 0.2575, 0.25, 0.9582], ["S", "4c", 0.0107, 0.25, 0.4014], ["S", "4c", 0.1704, 0.25, 0.7817], ["S", "4c", 0.3735, 0.25, 0.5653]], "relaxed_in": "r²SCAN", "starting_structure": "a calculated one from the Alexandria database"}, "values": {"sites": {"La": {"Vzz_1e21_V_per_m2": -9.25, "asymmetry": 0.5, "Vzz_axis": "along b", "isotope": "139La", "quadrupole_coupling_size_MHz": 46.1, "highest_NQR_line_MHz": 9.61}, "Pa": {"Vzz_1e21_V_per_m2": null}, "S1": {"Vzz_1e21_V_per_m2": -2.2, "asymmetry": 0.17, "isotope": "33S", "quadrupole_coupling_size_MHz": 3.68, "highest_NQR_line_MHz": 1.85}, "S2": {"Vzz_1e21_V_per_m2": 1.55, "asymmetry": 0.39, "isotope": "33S", "quadrupole_coupling_size_MHz": 2.61, "highest_NQR_line_MHz": 1.34}, "S3": {"Vzz_1e21_V_per_m2": 1.37, "asymmetry": 0.8, "isotope": "33S", "quadrupole_coupling_size_MHz": 2.29, "highest_NQR_line_MHz": 1.26}}}, "ground_state": {"method": "r²SCAN", "program": "dft", "energy_above_hull_meV_per_atom": 22, "magnetic_order": "antiferromagnetic"}, "notes_on_the_results": {"notes": ["In 10²¹ V/m², Vzz comes out as −14.5 (asymmetry 0.96) at Pa. That isn't given as a value, since the f shell may be partly filled, and this calculation can't be relied on for which of its orbitals are filled.", "At S1, S2 and S3, a coarser mesh of k-points may change the gradient by up to a quarter, or by 0.04 × 10²¹ V/m² where it is small.", "Where the asymmetry is near 1, Vzz's sign and axis say little.", "The remaining notes are on the crystal's structure and ground state.", "The ground state's moments on protactinium are the spins alone, without the orbital moments that spin–orbit coupling brings. The real moments on protactinium, and their order, may be quite different, or they may vanish.", "The ground state's bands, in r²SCAN, touch or overlap only slightly, and that functional can close a real gap.", "Spin–orbit coupling takes the ground state's density of states at the Fermi level from 0.13 to 0.06 per eV per atom."]}, "run_times": {"this_property": ["r²SCAN single point with electric field gradients, 2 runs (20 atoms, spin-polarised): 5.5 min (180 k-points) and 7.7 min (396 k-points) on 16 vCPUs (Intel Xeon)."]}}